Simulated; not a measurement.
{"formula": "Cs4PbBr6", "space_group": "R-3c", "property": "the optical frequencies, with the atoms that move in each", "method": {"name": "lattice dynamics at Γ, starting from the crystal as relaxed in rVV10", "program": "VASP 6.6.1", "run_in": "rVV10", "as_run": ["VASP calculated the vibrations at Γ from displacements in rVV10, for the relaxed crystal."], "in_general": "The harmonic frequencies at the zone centre of the primitive cell are calculated in the ground state's own method and magnetic order, for a metal or an insulator. They leave out the longitudinal shift, anharmonicity and the rest of the zone, so they can't show that a crystal is stable. Against 15 or more crystals' measurements, r²SCAN's and HSE06's highest frequency was typically 2 or 3% off, more if soft. Our DFT code gives the force constants, or VASP the forces on displaced atoms, from which our own scripts take them. The scripts impose the crystal's symmetry and the acoustic sum rule, and find the modes."}, "notes": ["VASP calculated the vibrations at Γ from displacements in rVV10, for the relaxed crystal."], "caution": "Some of these results are doubtful; see the notes after them.", "structure": {"cell": {"a": 13.618, "c": 17.283}, "sites": [["Cs", "6a", 0, 0, 0.25], ["Cs", "18e", 0.3781, 0, 0.25], ["Pb", "6b", 0, 0, 0], ["Br", "36f", 0.0312, 0.1976, 0.3966]], "relaxed_in": "rVV10", "starting_structure": "a measured one from the Crystallography Open Database"}, "values": {"lowest_optical_vibration_at_Γ_in_cm⁻¹": 19, "highest_vibration_at_Γ_without_the_longitudinal_shift_in_cm⁻¹": 123}, "notes_on_the_results": {"notes": ["Optical vibrations at Γ in cm⁻¹, each with the element that has the largest share of its kinetic energy: 19 (×2, 66% Cs), 36 (×2, 45% Pb), 37 (38% Pb), 37 (×2, 65% Cs), 39 (78% Cs), 41 (64% Cs), 42 (52% Cs), 42 (×2, 68% Cs), 45 (×2, 74% Cs), 47 (57% Cs), 48 (57% Br), 50 (×2, 85% Cs), 52 (×2, 58% Cs), 52 (66% Br), 57 (55% Cs), 58 (61% Br), 59 (×2, 56% Cs), 60 (×2, 84% Cs), 65 (81% Br), 67 (×2, 83% Br), 67 (×2, 89% Br), 68 (61% Cs), 71 (60% Br), 74 (×2, 55% Br), 75 (×2, 64% Br), 76 (86% Cs), 77 (×2, 86% Br), 78 (×2, 93% Br), 87 (×2, 67% Br), 88 (×2, 72% Br), 88 (98% Br), 88 (90% Br), 89 (59% Br), 91 (×2, 52% Br), 99 (53% Cs), 101 (63% Br), 102 (45% Cs), 103 (×2, 98% Br), 107 (×2, 62% Br), 108 (×2, 97% Br), 120 (99% Br), 123 (99% Br). In a polar crystal these are the transverse frequencies.", "The lowest frequency is too near zero to tell whether the crystal would distort, since for such a vibration a real one under 20 cm⁻¹ can't be told from an imaginary one.", "Each element's frequency in cm⁻¹, if one of its atoms moved in every primitive cell, all in step, with the other atoms held, as a root mean square over sites and directions: Cs 58, Pb 71 and Br 80. The root mean square of all the frequencies at Γ, with the three acoustic ones as zero, is 72 cm⁻¹."], "on_the_method": {"caveats": ["The lowest frequency is too near zero to tell whether the crystal would distort, since for such a vibration a real one under 20 cm⁻¹ can't be told from an imaginary one."]}}, "run_times": {"this_calculation": ["VASP, rVV10 forces in one displaced cell for Γ phonons, 11 runs (22 atoms, 3×3×3 k-mesh): 7.4 to 16 min each on 16 vCPUs, summing to 1.7 h."]}}